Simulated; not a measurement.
{"material": "amorphous Si₈₁Zr₁₉ oxide", "family": "silicate glasses and oxynitrides", "design": {"base": "Si", "second": "Zr", "second_percent": 19, "third": null, "third_percent": 0, "fourth": null, "fourth_percent": 0, "nitrogen": 0}, "nominal_atomic_percent": {"O": 66.67, "Si": 27.0, "Zr": 6.33}, "method": "One cell of this glass, which learned potentials quenched from the melt and DFT then relaxed. One cell's values scatter about the glass's. Springs kept the hot anions from pairing. So fast a quench leaves more disorder than a real glass has, and the composition may really crystallise or unmix. VASP then calculated the cells in r²SCAN+rVV10 at one k-point, without spin. A cell counts as relaxed if no force is over 0.15 eV/Å. A learned potential proposes how the ions follow a strain or a field, and directions in which it slides are pinned. That can leave one cell's modulus a fifth too high. The moduli are Voigt's averages, an upper bound. Neighbours are counted within 1.32 times the cation's usual distance to its three nearest anions, and their means are over the cations. The mean bond length averages each kind of bond's median. The formation energy is from the elements' crystals and molecules, whose runs had their own cutoff and k-meshes, with no correction. The electrons' responses are plain r²SCAN's. The spectrum is of independent electrons on a finer mesh, with the empty bands raised by HSE06's shift. Tauc's line is fitted where α is 30,000 to 200,000 per cm, and no gap is given where it ends well below the cells' lowest transitions. The index is at 633 nm, from ε∞ in a finite field, with that spectrum's dispersion.", "check_against_measurements": {"summary": "Against measurements on dense films and bulk glasses of oxides and oxynitrides, this method's mean error, and its root-mean-square error in a change, were: density 1% low and 5% (45 cases); Young's modulus 18% low and 21% (29 cases); index 1% high and 3% (34 cases); dielectric constant κ 3% low and 37% (76 cases); Tauc gap 13% low and 23% (31 cases, and 1 with no value). Over amorphous materials of all sorts, they were 1% high and 2% for 50 bond lengths, and 1% high and 13% for 53 coordination numbers. No formation energy or thermal conductivity was compared.", "properties": {"density": {"bar": "met", "least_change_taken_as_resolved": "12%"}, "Young's modulus": {"bar": "missed, with an error in a change of 21% (23% among films), against a bar of 11% and 64% for predicting no change", "least_change_taken_as_resolved": "26%"}, "refractive index": {"bar": "missed, with an error in a change of 4.1% among films, against a bar of 3.5% and 19% for predicting no change", "least_change_taken_as_resolved": "7%"}, "dielectric constant κ": {"bar": "missed, with an error in a change of 37% (45% among films), against a bar of 15% and 90% for predicting no change", "least_change_taken_as_resolved": "57%"}, "Tauc gap": {"bar": "missed, with an error in a change of 23%, against a bar of 9% and 39% for predicting no change", "least_change_taken_as_resolved": "26%"}, "mean bond length": {"bar": "missed, with an error in a change of 2.7% among films, against a bar of 2% and 22% for predicting no change", "least_change_taken_as_resolved": "4%"}, "mean coordination number": {"bar": "missed, with an error in a change of 13% (15% among films), against a bar of 10% and 69% for predicting no change", "least_change_taken_as_resolved": "17%"}}}, "atoms_in_the_cell": {"O": 66, "Si": 27, "Zr": 6}, "density_g_per_cm3": 2.708, "youngs_modulus_gpa": 53.907, "mean_coordination": 4.091, "mean_bond_length_angstrom": 1.693, "formation_energy_ev_per_atom": -3.076, "static_dielectric_constant": 5.402, "refractive_index": 1.573, "tauc_gap_ev": 6.043, "bulk_modulus_gpa": 37.457, "shear_modulus_gpa": 21.389, "electronic_dielectric_constant": 2.436, "hse06_gap_between_levels_at_gamma_ev": 5.814, "failures": [], "structure_from_the_learned_potential": {"cubic_cell_side_angstrom": 11.36, "positions_angstrom": {"O": [[2.746, 8.356, 6.43], [5.156, 2.608, 9.475], [9.711, 3.22, 7.816], [0.808, 11.082, 9.401], [0.125, 5.123, 3.507], [4.054, 6.134, 6.364], [5.946, 1.946, 7.179], [6.661, 6.681, 7.156], [10.707, 4.786, 5.949], [8.805, 9.737, 2.893], [4.375, 10.508, 6.581], [5.521, 4.54, 7.79], [8.533, 8.493, 0.123], [8.001, 0.906, 2.548], [1.352, 7.265, 10.502], [1.55, 6.163, 5.503], [1.863, 10.525, 2.8], [10.375, 9.326, 9.895], [9.674, 6.265, 11.165], [6.06, 8.747, 2.31], [6.357, 11.238, 4.395], [2.406, 8.89, 0.847], [0.968, 3.21, 7.396], [8.236, 1.724, 9.445], [11.351, 4.551, 0.9], [8.689, 0.904, 5.027], [5.632, 8.18, 4.805], [2.118, 2.008, 9.439], [3.763, 2.692, 1.141], [7.194, 10.758, 7.44], [11.15, 8.741, 0.889], [10.817, 10.726, 4.987], [3.475, 2.955, 7.396], [6.708, 4.416, 2.661], [7.362, 6.393, 1.099], [2.045, 0.679, 7.136], [3.394, 9.566, 9.216], [2.239, 2.133, 3.199], [10.595, 7.282, 4.741], [6.936, 10.671, 0.933], [0.625, 9.265, 7.66], [5.719, 8.514, 8.642], [7.357, 6.696, 9.833], [5.238, 8.899, 11.167], [5.548, 10.984, 9.722], [6.081, 4.884, 5.23], [10.729, 1.213, 3.226], [4.281, 10.524, 1.622], [10.849, 1.833, 9.745], [9.803, 10.681, 7.844], [5.307, 4.95, 0.442], [9.435, 3.833, 10.44], [5.153, 6.42, 2.701], [2.345, 4.551, 2.193], [2.022, 6.357, 8.084], [1.086, 1.084, 0.351], [6.707, 2.481, 4.317], [2.781, 4.988, 10.207], [0.212, 5.126, 9.667], [4.396, 3.586, 3.625], [9.521, 10.817, 0.679], [10.856, 2.086, 5.686], [3.581, 8.512, 3.19], [1.141, 6.779, 1.755], [8.412, 9.309, 5.832], [8.306, 8.474, 8.244]], "Si": [[10.53, 4.928, 10.896], [11.1, 10.079, 8.678], [2.576, 6.786, 6.603], [9.907, 9.351, 0.056], [7.399, 1.065, 4.059], [2.126, 2.139, 7.76], [5.639, 9.753, 1.131], [6.118, 5.571, 1.695], [0.884, 5.231, 2.094], [3.019, 9.622, 2.152], [7.001, 7.532, 8.495], [1.626, 5.945, 9.579], [8.306, 10.863, 1.793], [0.888, 1.17, 10.13], [4.918, 9.493, 9.686], [10.289, 0.911, 4.758], [8.527, 9.821, 7.383], [3.222, 3.24, 2.58], [8.203, 6.932, 11.209], [4.993, 3.036, 7.872], [5.556, 5.621, 6.575], [9.542, 2.655, 9.33], [10.883, 3.352, 6.692], [1.165, 7.904, 0.609], [0.057, 5.878, 4.953], [5.956, 3.855, 3.982], [5.095, 7.919, 3.316]], "Zr": [[5.952, 9.918, 5.777], [2.551, 10.048, 7.476], [4.111, 3.73, 10.886], [6.606, 0.926, 8.74], [1.058, 0.88, 2.306], [9.835, 9.112, 4.458]]}}, "structure_relaxed_by_dft": {"cubic_cell_side_angstrom": 11.314, "positions_angstrom": {"O": [[2.725, 8.324, 6.325], [5.146, 2.615, 9.438], [9.656, 3.179, 7.802], [0.817, 11.064, 9.366], [0.121, 5.065, 3.474], [4.058, 6.112, 6.347], [5.953, 1.935, 7.149], [6.671, 6.69, 7.097], [10.659, 4.749, 5.932], [8.769, 9.729, 2.874], [4.397, 10.465, 6.593], [5.562, 4.536, 7.737], [8.468, 8.488, 0.106], [7.954, 0.941, 2.544], [1.32, 7.257, 10.438], [1.568, 6.092, 5.447], [1.839, 10.467, 2.849], [10.336, 9.306, 9.851], [9.646, 6.269, 11.149], [6.036, 8.709, 2.312], [6.316, 11.166, 4.355], [2.375, 8.879, 0.842], [0.968, 3.204, 7.395], [8.225, 1.655, 9.457], [11.314, 4.504, 0.864], [8.635, 0.871, 5.04], [5.608, 8.108, 4.8], [2.163, 2.016, 9.42], [3.754, 2.628, 1.159], [7.167, 10.716, 7.422], [11.082, 8.722, 0.899], [10.778, 10.661, 4.998], [3.488, 2.972, 7.357], [6.672, 4.36, 2.61], [7.316, 6.369, 1.089], [2.057, 0.69, 7.102], [3.351, 9.468, 9.154], [2.19, 2.139, 3.229], [10.562, 7.226, 4.729], [6.893, 10.651, 0.927], [0.626, 9.22, 7.624], [5.716, 8.489, 8.606], [7.345, 6.66, 9.779], [5.204, 8.851, 11.13], [5.462, 10.949, 9.684], [6.086, 4.903, 5.173], [10.638, 1.185, 3.22], [4.253, 10.495, 1.636], [10.846, 1.887, 9.762], [9.786, 10.68, 7.8], [5.246, 4.916, 0.408], [9.345, 3.84, 10.399], [5.114, 6.369, 2.676], [2.349, 4.523, 2.147], [2.007, 6.354, 8.026], [1.141, 1.069, 0.377], [6.676, 2.473, 4.342], [2.732, 4.967, 10.157], [0.171, 5.125, 9.591], [4.37, 3.573, 3.632], [9.476, 10.816, 0.662], [10.82, 2.054, 5.687], [3.557, 8.456, 3.177], [1.126, 6.744, 1.728], [8.385, 9.28, 5.797], [8.309, 8.46, 8.216]], "Si": [[10.467, 4.916, 10.839], [11.071, 10.056, 8.641], [2.573, 6.752, 6.544], [9.849, 9.339, 0.052], [7.353, 1.056, 4.058], [2.146, 2.15, 7.735], [5.606, 9.717, 1.135], [6.072, 5.526, 1.658], [0.882, 5.192, 2.061], [2.994, 9.583, 2.158], [7.004, 7.516, 8.451], [1.592, 5.935, 9.515], [8.265, 10.859, 1.781], [0.921, 1.185, 10.113], [4.873, 9.438, 9.646], [10.234, 0.887, 4.764], [8.515, 9.805, 7.347], [3.204, 3.21, 2.584], [8.166, 6.918, 11.165], [5.01, 3.043, 7.83], [5.572, 5.624, 6.526], [9.498, 2.633, 9.325], [10.836, 3.325, 6.689], [1.142, 7.885, 0.595], [0.063, 5.816, 4.921], [5.939, 3.84, 3.958], [5.069, 7.863, 3.304]], "Zr": [[5.957, 9.85, 5.755], [2.55, 9.996, 7.407], [4.037, 3.672, 10.841], [6.572, 0.915, 8.729], [1.035, 0.864, 2.33], [9.81, 9.054, 4.418]]}}, "run_times": ["melt and quench on the learned potential PET-MAD-S 1.6, 6 runs (99 to 102 atoms): 9,309 to 10,165 s each on 4 vCPUs (AMD EPYC).", "r²SCAN+rVV10 relaxation in VASP, 6 runs (99 to 102 atoms): 240 to 443 s each on 16 vCPUs (AMD EPYC, Intel Xeon).", "r²SCAN response to a field in VASP, 4 runs (99 to 102 atoms): 1,041 to 1,680 s each on 16 vCPUs (AMD EPYC, Intel Xeon).", "r²SCAN response to a field in VASP (again, by damped steps, as the Born charges had missed their sum rule), 4 runs (99 to 102 atoms): 1,041 to 1,301 s each on 16 vCPUs (Intel Xeon).", "r²SCAN+rVV10 force constants in VASP, 4 runs (99 to 102 atoms): 259 to 589 s each on 16 vCPUs (AMD EPYC, Intel Xeon).", "r²SCAN+rVV10 elastic constants in VASP, 6 runs (99 to 102 atoms): 603 to 950 s each on 16 vCPUs (Intel Xeon).", "HSE06 levels in VASP, 4 runs (99 to 102 atoms): 132 to 212 s each on 16 vCPUs (AMD EPYC, Intel Xeon).", "r²SCAN optical spectrum in VASP, 4 runs (99 to 102 atoms): 430 to 638 s each on 16 vCPUs (Intel Xeon)."]}